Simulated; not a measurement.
{"formula": "TiTa2Nb", "space_group": "P4/mmm", "property": "optical response and colour of a metal", "method": {"name": "r²SCAN", "program": "dft", "known_error": "In our tests on 21 metals, its reflectance near 633 nm missed the measured one by 4 percentage points in the median, but by 19 to 28 in copper, TiN and AuAl₂, and in an earlier test by 38 in VN."}, "notes": ["The spectrum is that of independent particles, without local fields or spin–orbit coupling. The free electrons' damping isn't calculated, but taken as 0.1 eV. The transitions between bands are smeared by 0.1 eV, and their lifetimes, which would smooth peaks and dips, are left out.", "A reflectance is a flat surface's at normal incidence, and the colour is that of its mirror reflection in daylight. They and ε are means over polarisations. The film is free-standing and has that mean ε, and the sunlight is AM1.5G. The sphere is far smaller than the wavelength, and a value for a range is a mean over photon energy. The dip is the lowest clear local minimum from 390 to 750 nm, and its place is only rough.", "These are the figures of the magnetic order that is given, and can change much with that order. The plasma energy and colour can be far off if the moments are false. Its magnetic order, with its orbitals, has less symmetry than the structure, and so adds to any difference between polarisations. Domains, or warmth, would average that part out.", "The lowest plasmon is taken as the first energy at which ε₁ rises through zero with an ε₂ under 2, or under 5 if that zero is sharp. The strongest peak of energy loss can lie far higher. Over 8 eV ε₁ often grazes zero, so the plasmon can be many eV wide, and another zero could have counted. Its energy hasn't been tested against measurement.", "The remaining notes are on the crystal's structure and ground state.", "r²SCAN can give a metal moments that are too large, or that the real one lacks, and can choose the wrong order."], "caution": "The crystal's structure or ground state is in some doubt; see the notes after the results.", "values": {"unscreened_plasma_energy_of_free_electrons_eV": 5.95, "least_unscreened_plasma_energy_over_polarisations_eV": 5.53, "polarisation_of_plasmon_and_onset": "along c", "lowest_plasmon_eV": 13.62, "interband_onset_eV": null, "reflectance_percent": {"450 nm": 45, "550 nm": 40, "633 nm": 59, "650 nm": 64}, "permittivity_at_633_nm": {"ε1": -6.1, "ε2": 8.6}, "dip_in_reflectance": {"wavelength_nm": 530, "reflectance_percent": 40}, "interband_ε2": {"0.5 eV": 152, "0.75 eV": 59, "1 eV": 32, "1.25 eV": 21, "1.5 eV": 14, "2 eV": 8.2, "3 eV": 17, "5 eV": 17}, "plasmonic_quality_−ε1/ε2_at_633_nm": 0.71, "colour_CIELAB": {"L*": 72, "a*": 13, "b*": -1, "C*": 13}, "sunlight_absorbed_by_an_opaque_piece_percent": 32, "daylight_through_a_10_nm_film_percent": 41, "width_of_hyperbolic_range_eV": 0.0, "absorption_of_a_small_sphere_in_water_um2_per_um3": {"400 to 700 nm": 18, "700 to 1350 nm": 3.2}, "mean_interband_ε2_from_800_to_2500_nm": 44}, "structure": {"cell": {"a": 4.649, "c": 3.29}, "sites": [["Ti", "1a", 0, 0, 0], ["Ta", "2e", 0, 0.5, 0.5], ["Nb", "1c", 0.5, 0.5, 0]], "relaxed_in": "r²SCAN", "starting_structure": "a calculated one from the Alexandria database"}, "ground_state": {"method": "r²SCAN", "program": "dft", "energy_above_hull_meV_per_atom": 58, "magnetic_order": "antiferromagnetic"}, "notes_on_the_results": {"notes": ["The free electrons' plasma energy is 5.95 eV (5.6 across c and 6.6 along c). The plasmon is given for light polarised along c, where the crystal conducts best. That polarisation's ε₁ first rises through zero at 2.24 eV, but with an ε₂ of 11 that is too damped to count as a plasmon. The lowest zero that is sharp, or has little loss, is the plasmon at 13.62 eV.", "Up to 8 eV, the mean ε₂ of the transitions between bands has local peaks of 17 at 3.0 eV and 20 at 4.5 eV. For light polarised along c, the ε₂ of the transitions between bands is already over 1 at 0.3 eV, the lowest energy that is looked at, so no onset is given. A clear window, in which it stays under 1 just above the plasmon, is looked for only where the plasmon lies under 5 eV.", "At 633 nm, depending on the polarisation, the reflectance runs from 57 to 61%, a contrast of 3 points by the unrounded values.", "Between 0.5 and 5 eV, a small sphere of it in water absorbs with its most prominent peak at 2.07 eV, where its cross-section for each volume is 25 μm² per μm³ and ε is −3.5 + 8.4i for the polarisation that absorbs most. By 5 eV that cross-section has risen further, to 32. The sphere's plasmon needs ε₁ near −3.5 and a small ε₂.", "From 2.18 eV to 2.24 eV, ε₁ is negative for one polarisation and positive for another, and that is the widest of several such stretches. But to count as hyperbolic it has to be larger in size than ε₂ in both, and no such range is 0.05 eV wide. Within that stretch it comes nearest at 2.20 eV, where ε is 0.06 + 9.0i across c and −0.63 + 10i along c.", "The remaining notes are on the crystal's structure and ground state.", "In its magnetic order, a distortion strains the crystal by up to 0.4%, which is averaged out in the structure that is given."]}, "run_times": {"this_property": ["r²SCAN single point with independent-particle optics (8 atoms, 1,536 k-points, 384-point k-mesh for the optics, 138 bands, k·p interpolation between the k-points, spin-polarised): 2.1 min on 16 vCPUs (AMD EPYC)."]}}